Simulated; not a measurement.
{"formula": "NiC4O4·6H2O", "space_group": "P2_1/c", "property": "band gap", "method": {"name": "HSE06, without phonons or spin–orbit coupling", "program": "dft", "known_error": "In our tests on 44 magnetic insulators of 3d metals, HSE06 missed the measured gap, mostly an edge of absorption, by 0.7 eV on average, and was usually too wide."}, "notes": ["Excitations within a partly filled d shell can absorb light far below this gap.", "Coordinates of k are in the reciprocal axes of the conventional cell.", "The remaining notes are on the crystal's structure and ground state.", "r²SCAN+U+rVV10 can choose the wrong magnetic order, or give one to a crystal that really has none."], "caution": "The crystal's structure or ground state is in some doubt; see the notes after the results.", "values": {"band_gap_eV": 4.46, "gap_type": "direct", "valence_top_at": "zone-boundary point k = (0.5, 0, 0)", "conduction_bottom_at": "zone-boundary point k = (0.5, 0, 0)", "least_direct_gap_eV": 4.46, "sizes_of_the_largest_moments_within_atomic_spheres_μB": {"Ni": 1.74}}, "structure": {"cell": {"a": 8.884, "b": 10.261, "c": 4.968, "beta": 95.8}, "sites": [["Ni", "2a", 0, 0, 0], ["H", "4e", 0.0047, 0.2437, 0.8185], ["H", "4e", 0.141, 0.5674, 0.0816], ["H", "4e", 0.166, 0.1775, 0.8781], ["H", "4e", 0.2209, 0.6349, 0.3436], ["H", "4e", 0.3741, 0.7256, 0.6753], ["H", "4e", 0.4852, 0.6652, 0.481], ["C", "4e", 0.3127, 0.0565, 0.2494], ["C", "4e", 0.4429, 0.0166, 0.4322], ["O", "4e", 0.0615, 0.1632, 0.7976], ["O", "4e", 0.1204, 0.6118, 0.25], ["O", "4e", 0.1857, 0.0072, 0.2869], ["O", "4e", 0.3354, 0.1356, 0.0656], ["O", "4e", 0.3792, 0.6933, 0.4909]], "relaxed_in": "r²SCAN+U+rVV10 (U = 2.4 eV on Ni)", "starting_structure": "a calculated one from the Materials Cloud three-dimensional crystals database, as copied in the data set Massive Atomic Diversity"}, "ground_state": {"method": "r²SCAN+U+rVV10", "program": "dft", "energy_above_hull_meV_per_atom": 120, "band_gap_eV": 3.27, "magnetic_order": "ferromagnetic", "kind_of_order_is_decided_in_this_method": false}, "notes_on_the_results": {"notes": ["Both edges belong to the majority spin.", "The remaining notes are on the crystal's structure and ground state.", "The magnetic order is undecided, since the lowest states are too close to rank with confidence."]}, "run_times": {"this_property": ["HSE06 single point with band energies (54 atoms, 12 k-points, bands at 6 k-points, spin-polarised): 49 s on 16 vCPUs (AMD EPYC)."]}}